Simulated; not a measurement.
{"formula": "Mg2CuAu", "space_group": "Fm-3m", "property": "orbital make-up of the electronic states", "method": {"name": "r²SCAN, with Löwdin's projections of the states", "program": "our DFT code", "known_error": "In our tests on 61 crystals, our DFT code and VASP agreed within 0.05 eV on a centre and 1 point on a share nine times in ten, but another choice of orbitals often changes a share by 10 to 60% of itself, and typically moves a centre by 0.1 eV, or by 0.3 for an early metal's d and 0.7 for a metal's p."}, "notes": ["Our DFT code projects the states on free atoms' orbitals, made orthogonal by Löwdin's method, and our own script averages over energy, so counts and shares are approximate.", "A shell's centre is the mean energy of the middle 80% of its filled states, over all its element's atoms, and its marks are the means around their 10% and 90% points. Its count includes its share of the bonds, so a formally empty shell has one too.", "Energies are from the Fermi level, and states are counted down to −12 eV. A shell may have gaps between its marks, so its centre is a mean and needn't be a level. Weight in a distant band can pull a mark far out, and the centre too.", "Densities of states are of both spins, and are converged to about 5%, except beside narrow peaks and in dips. Those at the Fermi level are averaged over about 0.1 eV, so beside a steep edge they take in its tail.", "These states are calculated without spin–orbit coupling, which would split Au 5d."], "caution": "Some of these results are doubtful; see the notes after them.", "values": {"filled_shells": {"Cu 3d": {"electrons_per_atom": 9.9, "centre_eV": -3.02, "lower_mark_eV": -3.7, "upper_mark_eV": -2.6}, "Au 5d": {"electrons_per_atom": 9.8, "centre_eV": -5.33, "lower_mark_eV": -5.9, "upper_mark_eV": -4.3}}, "states_at_the_fermi_level_per_eV_per_atom": 0.27, "mean_states_per_eV_per_atom_in_ranges_from_the_fermi_level": {"−1.5 to 0 eV": 0.3, "−0.3 to 0 eV": 0.27, "0 to 0.3 eV": 0.26, "0 to 1.5 eV": 0.26}, "shares_at_the_fermi_level_percent": {"Cu 3d": 5, "Au 5d": 4, "the rest": 91}, "states_at_the_fermi_level_per_eV_per_atom_of_its_element": {"Cu 3d": 0.054, "Au 5d": 0.042}}, "structure": {"cell": {"a": 6.393}, "sites": [["Mg", "8c", 0.25, 0.25, 0.25], ["Cu", "4a", 0, 0, 0], ["Au", "4b", 0.5, 0.5, 0.5]], "relaxed_in": "r²SCAN", "starting_structure": "a calculated one from the Alexandria database"}, "ground_state": {"method": "r²SCAN", "program": "our DFT code", "energy_above_hull_meV_per_atom": 40, "magnetic_order": "none"}, "notes_on_the_results": {"notes": ["Within 1.5 eV of the Fermi level the density of states, per eV and atom and averaged over about 0.1 eV, is highest (0.32) at −1.15 eV. Within 1.5 eV of the Fermi level it is lowest (0.25) at +1.25 eV.", "The rest of the states lies in shells that aren't named, such as most elements' outer s, or in no orbital, as between the atoms. At the Fermi level it is so large that the named shells are a poor description. Most metals' empty p shells aren't projected on, so their neighbours' counts and shares take in part of that weight."]}, "run_times": {"this_property": ["Our DFT code, r²SCAN single point with density of states (4 atoms, 10×10×10 k-mesh, 18×18×18 k-mesh for the density of states): 10 s on 4 vCPUs (AMD EPYC)."]}}